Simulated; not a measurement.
{"material": "amorphous Al₆₁Mg₁₇B₁₄Ti₈ oxide", "nominal_atomic_percent": {"Al": 24.85, "B": 5.7, "Mg": 6.92, "O": 59.27, "Ti": 3.26}, "how_its_cells_were_made": "The learned potential PET-MAD-S 1.6 cooled 6 melts of about 98 atoms (starting temperature 3300 to 3700 K) at 91 to 100 K/ps, with its pressure corrected to DFT's, to 45% of their starting temperature, and then to 300 K in a few ps. VASP, in r²SCAN+rVV10 without spin, then relaxed each glass's atoms and volume at 0 K. Springs kept the hot anions from pairing. So fast a quench leaves more disorder than a real glass has, and the composition may really crystallise or unmix.", "cells": 6, "density": {"method": "The volume that VASP's r²SCAN+rVV10 gave after the learned potential's quench.", "known_error": "It was 4% from the measured density (root mean square) in 45 oxide glasses and dense films.", "g_per_cm3": 3.07}, "thermal_conductivity": {"method": "Calculated by the harmonic theory of Allen and Feldman, in r²SCAN+rVV10 without spin, by our plane-wave PAW DFT code. That relaxed each cell's atoms again at its volume, to 0.003 eV/Å, and found its force constants by perturbation theory, at 500 eV and Γ. They were interpolated to 4×4×4 wavevectors, with the long-ranged forces of the Born charges. A mode's diffusivity sums its couplings to the others by the heat flux, and we gave that sum's delta function a Gaussian's standard deviation of 1.5 to 1.6 meV, which is four spacings of the lower half of the modes. The modes have Bose–Einstein statistics, and the structure is frozen at every temperature. Anharmonicity, the long free paths of sound waves, any electrons' heat and a film's interfaces are left out.", "known_error": "It usually reads low, and it failed its check on films. For about 55 bulk oxide glasses at room temperature, it gave a median 0.8 of the measured value, and 0.65 to 1.1 for eight in ten. About a quarter of those were measured as diffusivities, which we multiplied by our own heat capacities. For 19 oxide and nitride films the median was 0.8 too, but that range was 0.5 to 1.6, and it predicted the changes between one laboratory's films no better than assuming none. In–Zn and In–Ga–Zn oxides read 0.45 to 0.75, and no oxide of Hf or Zr could be checked. Other temperatures are nearly unchecked, and the cold values can be much lower still, as Si₃N₄'s was at 100 K.", "numerical_tests": "In tests on three to fourteen oxide cells each, other k-points, a higher cutoff or HSE06 moved the value at 300 K by under 2%. Twice the atoms moved Al₂O₃'s by 2%, and SiO₂'s by −1 ± 8%. VASP's force constants, with our own sum, agreed within 3% in two cells.", "at_300_k_w_per_m_k": 1.29, "its_standard_error_over_the_cells": 0.02, "by_cell_at_300_k_w_per_m_k": {"1": 1.21, "2": 1.26, "3": 1.33, "4": 1.34, "5": 1.26, "6": 1.32}, "thermal_diffusivity_at_300_k_mm2_per_s": 0.526, "by_temperature_w_per_m_k": {"100 K": 0.527, "150 K": 0.812, "200 K": 1.02, "250 K": 1.18, "300 K": 1.29, "400 K": 1.43, "500 K": 1.51, "600 K": 1.56}}, "minimum_thermal_conductivity": {"method": "Cahill and Pohl's formula, for comparison, with the speeds of sound from Voigt's averages of VASP's r²SCAN+rVV10 elastic constants. For those a learned potential proposed how the ions follow a strain.", "known_error": "For about 75 oxides and nitrides, the value at 300 K was a median 1.0 times the measured one, and 0.7 to 1.6 for eight in ten. Such cells' Young's moduli average about a fifth under the measured ones, so the speeds are probably a tenth low.", "longitudinal_and_transverse_speeds_km_per_s": [7.41, 4.03], "at_300_k_w_per_m_k": 1.4, "at_high_temperature_w_per_m_k": 1.8}, "thermodynamics": {"method": "Our harmonic sums over the same r²SCAN+rVV10 modes of our DFT code, at constant volume.", "known_error": "They weren't checked against measurements. They leave out anharmonicity, expansion, the glass transition and the configurational entropy.", "heat_capacity_j_per_g_k": {"100 K": 0.243, "150 K": 0.419, "200 K": 0.572, "250 K": 0.698, "300 K": 0.798, "400 K": 0.938, "500 K": 1.02, "600 K": 1.08}, "vibrational_entropy_at_300_k_j_per_k_and_mole_of_atoms": 13.7, "zero_point_energy_mev_per_atom": 92.9}, "vibrations": {"method": "Our sums over the same harmonic r²SCAN+rVV10 modes and Allen–Feldman diffusivities of our DFT code, with the cells pooled. A participation ratio is 1 where all atoms share a mode's energy equally.", "known_error": "They weren't checked against measurements. In four cells of various glasses, VASP's wavenumbers agreed within about 5 cm⁻¹ (root mean square). So small a cell describes the lowest band poorly, and overstates a localised mode's participation ratio.", "columns": ["per cent of the modes", "their mean diffusivity in mm²/s", "per cent of the conductivity at 300 K", "their mean participation ratio at Γ", "per cent of the infrared intensity at Γ, by the Born charges of every cell"], "by_wavenumber_per_cm": {"0 to 100": [2.9, 1.16, 10.0, 0.32, 0.6], "100 to 200": [11.3, 0.701, 22.5, 0.44, 2.2], "200 to 300": [14.7, 0.616, 23.8, 0.47, 4.3], "300 to 400": [14.3, 0.547, 18.4, 0.47, 9.8], "400 to 500": [12.2, 0.45, 11.3, 0.44, 10.4], "500 to 600": [10.4, 0.34, 6.1, 0.39, 13.4], "600 to 700": [10.3, 0.254, 3.7, 0.32, 16.6], "700 to 800": [9.3, 0.243, 2.5, 0.26, 15.3], "800 to 900": [6.1, 0.228, 1.2, 0.18, 8.4], "900 to 1000": [3.7, 0.154, 0.4, 0.1, 3.9], "1000 to 1100": [1.4, 0.051, 0.0, 0.04, 1.8], "1100 to 1200": [0.4, 0.039, 0.0, 0.03, 1.2], "1200 to 1300": [1.2, 0.077, 0.0, 0.04, 4.6], "1300 to 1400": [0.9, 0.108, 0.0, 0.03, 4.2], "1400 to 1500": [0.7, 0.103, 0.0, 0.03, 3.1], "1500 to 1600": [0.1, 0.075, 0.0, 0.02, 0.3]}}, "dielectric_response": {"method": "Perturbation theory in r²SCAN+rVV10 by our DFT code, on a shifted 2×2×2 mesh, with the ions' part from the harmonic modes at Γ. One soft mode can dominate that part in a cell, so these are medians over every cell.", "known_error": "These weren't themselves checked against measurements. In 356 oxide cells both constants were a median 2% above those of a method in VASP, whose static constant erred by about 25% against measured oxides. That one was 1.6 to 1.8 times too high for five of nine films with much La or Zr, and only 0.4 to 0.6 of the four highest measured constants, those of Nb₂O₅, SrTa₂O₆, LaLuO₃ and a bismuth borate.", "electronic_dielectric_constant": 2.95, "static_dielectric_constant": 9.62, "mean_born_charges_e": {"Al": 2.79, "B": 2.25, "Mg": 2.05, "O": -1.86, "Ti": 4.01}}, "run_times": ["r²SCAN+rVV10 relaxation, perturbation theory with a field and Allen–Feldman sums in our DFT code, 6 runs (96 to 101 atoms): 324 to 394 s each on 16 vCPUs (AMD EPYC)."]}